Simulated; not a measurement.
{"formula": "TiW7", "space_group": "P4/mmm", "property": "surface energy and work function", "of": {"face": "(1 0 1)", "termination": "half a plane of TiW, with 2 W at 0.91 Å beneath it as cut"}, "method": {"name": "r²SCAN on a slab", "program": "dft", "known_error": "In our r²SCAN tests, work functions were 0.2 eV too low on average and up to 0.7 (37 faces of 16 crystals), and five elements' mean surface energies within 21% of measurement; compounds' are untested."}, "notes": ["The surface stress is rough: in our test on one face of a metal, it went from 0.8 to 1.9 N/m with the mesh and the thickness.", "The cut leaves half of one plane on each side, and a face that ends in a whole plane can have very different values.", "The cut breaks 49.0 W–W (2.74 to 3.17 Å) and 20.2 Ti–W (2.74 to 3.16 Å) bonds per nm², for the two new faces together.", "The slab is bare and stoichiometric. A learned potential (PET-OMat) chose its cut and starting positions, from which r²SCAN relaxed it. A reconstruction may have been missed, and no other thickness was tried.", "The values leave out spin–orbit coupling."], "values": {"surface_energy_J_per_m2": 3.78, "work_function_eV": 3.97, "tensile_surface_stress_averaged_over_directions_N_per_m": 2.4, "outer_atoms_move_out_from_slab_middle_A": {"W": -0.32, "Ti": -0.18}}, "structure": {"cell": {"a": 4.474, "c": 6.326}, "sites": [["Ti", "1a", 0, 0, 0], ["W", "1b", 0, 0, 0.5], ["W", "1c", 0.5, 0.5, 0], ["W", "1d", 0.5, 0.5, 0.5], ["W", "4i", 0, 0.5, 0.2507]], "relaxed_in": "r²SCAN", "starting_structure": "a calculated one from the Open Quantum Materials Database", "slab": {"atoms": 48, "thickness_A": 11.0, "surface_cell": {"a": 7.75, "b": 8.95, "gamma": 90.0}}}, "ground_state": {"method": "r²SCAN", "program": "dft", "energy_above_hull_meV_per_atom": 0, "magnetic_order": "none"}, "notes_on_the_results": {"notes": ["Another cut of this face gives 3.74 J/m², as the mean of its two sides.", "Another cut of this face gives 3.75 J/m², as the mean of its two sides."]}, "run_times": {"this_property": ["The learned potential PET-OMat, first guess at the structure, which DFT may not use (8 atoms): 8 s on 4 vCPUs (AMD EPYC).", "The learned potential PET-OMat, screening and relaxations of candidate slabs, 4 runs (at most 112 atoms): from 17 s (1 face) to 2.2 min (13 faces) on 16 vCPUs, summing to 3.4 min.", "r²SCAN relaxation in a fixed cell (24 atoms, 54 k-points, cell with vacuum, 5 steps): 4 s on one H100 GPU.", "r²SCAN relaxation in a fixed cell, 4 runs (cell with vacuum): from 15 s (16 atoms, 81 k-points, 4 steps) to 2.2 min (48 atoms, 27 k-points, 6 steps) on 16 vCPUs, summing to 5.4 min.", "r²SCAN single point, 5 runs: from 20 s (8 atoms, 1,755 k-points) to 89 s (24 atoms, 117 k-points, cell with vacuum) on 4 vCPUs, summing to 4.0 min.", "r²SCAN single point, 5 runs: from 32 s (24 atoms, 91 k-points, cell with vacuum) to 2.4 min (48 atoms, 52 k-points, cell with vacuum) on 16 vCPUs (AMD EPYC), summing to 6.5 min.", "Together these used 4.3 vCPU-hours and 4 s of an H100.", "These runs were for 5 cuts of its faces together."]}}